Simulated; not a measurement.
{"subject": "Diffusion of As in place of Si, with one Si vacancy, along the coincidence interface of C54 TiSi2(001) with Ta-terminated WC-type TaN(0001)", "series": ["Vacancies, alone or with a guest, diffusing along the coincidence interface of C54 TiSi2(001) with Ta-terminated WC-type TaN(0001), in which the moving element changes", "Diffusion of As in place of Si, with one Si vacancy, along interfaces of TiSi2 (C54), in which the liner or cap changes"], "method": "Plane-wave PAW r²SCAN, at a cutoff of 510 eV, with no spin–orbit coupling, zero-point energy, tunnelling or entropy. The periodic cell has 259 sites and one defect, 12.6 Å from its images. Its size is fixed, as are the atoms at its second interface, 13.0 Å away through the TiSi2 and 11.2 Å on the other side. The perfect crystal's cell has 96 sites, and meshes that are about as dense. A learned potential proposed the defect's forms and the hops between them, some of several atoms at once, from 4.5 Å into the TiSi2, where heights are negative, to 1.0 Å beyond the interface. The guest wasn't tried on the sites of the TaN or inside that, where it may lie lower. An optimiser of ours then relaxed on r²SCAN's forces the forms that might be lowest, and the forms and saddles of the lowest routes, aiming at 0.03 eV/Å, on 4 k-points and with a Gaussian smearing of 0.25 eV. Those runs had no spin. It passed by those of the host's hops that the potential, corrected by the case's DFT results, put about 0.3 eV or more under their route's top. For some lesser hop it found only a path that stays under the route's top, and no saddle. Hops in which atoms pass from site to site in a ring round the cell, or that take an antisite about half its width from the rest of the defect, were left out. Each relaxed hop was traced from end to end, in steps that move no atom by more than about 1 Å, so a short one may have no points but its ends and its top. No frequencies were calculated. Each energy is a single point on 19 k-points, with a search for lower electronic states, extrapolated from a smearing of 0.15 eV. There the program solves a few k-points and interpolates to the rest, and the search's trials take a coarser mesh. The other methods are such single points on r²SCAN's deciding structures, on 19 k-points, scaled to their own volume of TiSi2: PBEsol (480 eV, lengths × 0.996) and RPBE (480 eV, lengths × 1.0114). Lengths, charges and moments are r²SCAN's. A route is a chain of hops that carries As on without end, at least partly along the named direction, and its migration barrier is its highest point over that defect's lowest form. A guest and its vacancy or extra atom travel together, within about half the cell's width, so routes on which they part are left out. Of the host's atoms only Si was sent from site to site, so forms and routes with antisites weren't sought, though any that turned up count. They could raise or lower the barrier. Each migration barrier counts from the lowest state in its own cell, so where the interface binds the mover it can have a higher one than the crystal and still carry more.", "known_errors": "In random cases without a gap, a second search, twice as hard and on another potential, changed the easiest direction's value by 0.03 eV on average (2% of the mean value), and by over 0.1 eV in 4 of 32, and the other direction's by 0.02 eV on average (1% of the mean value), and by over 0.1 eV in 3 of 32. In tests, mostly of metals' grain boundaries, a new search in a cell of about twice the area changed the easiest direction's value by 0.15 eV on average (8% of the mean value), and by over 0.1 eV in 7 of 12, and the other direction's by 0.13 eV on average (6% of the mean value), and by over 0.1 eV in 3 of 11. One ordered boundary or interface at 0 K isn't a real one, which is more disordered and has many routes. ", "lab_check": "This sort missed its lab check, of activation energies along wires' interfaces. Differences between liners or caps were off by 0.39 eV, or 128% of their measured size. Real liners and caps are often amorphous, and ours are crystals.", "clean_interface": {"method": "r²SCAN", "surface_cells_of_wire_and_partner": [7, 19], "angle_between_their_shortest_lattice_vectors_deg": 4.2, "wire_strain_percent": 0, "partner_principal_strains_percent": [-1.2, -1.8], "wire_thickness_A": 13.0, "partner_thickness_A": 11.1, "wire_atoms_in_a_full_layer": 21, "wire_atoms_added_at_the_interface": 0, "wires_outer_layers": [{"atoms": 21, "spacing_from_the_partners_first_layer_A": 2.35}], "pairs_across_the_interface": {"Si-N": {"shortest_A": 3.7}, "Si-Ta": {"shortest_A": 2.55, "within_3.37_A": {"pairs_per_nm2": 26.2, "mean_A": 2.8}}, "Ti-N": {"shortest_A": 3.95}, "Ti-Ta": {"shortest_A": 2.62, "within_3.96_A": {"pairs_per_nm2": 21.8, "mean_A": 3.23}}}, "work_of_separation_J_m2": 4.22, "work_of_parting_one_layer_within_the_wire_J_m2": 2.88, "found_by": "learned potentials' searches over translations and the number of the wire's formula units, with the lowest forms relaxed in r²SCAN. The orientation and termination were chosen, and the interface was kept sharp."}, "doubts": ["Some of these results are doubtful; see the notes after them."], "in_the_perfect_crystal": [{"defect": "As in place of Si, with one Si vacancy", "searched": {"PET-MAD": {"starts": 48, "forms": 20, "paths": 64}, "r²SCAN": {"forms": 6, "paths": 5, "further_tops_looked_at": 2}}, "forms": [{"form": "A", "As": {"neighbours_A": {"Ti": [2.53, 2.56, 2.64, 2.77, 2.8], "Si": [2.6, 2.69, 2.81, 2.91, 3.15, 3.17, 3.22, 3.28]}, "next_atom_beyond_those_A": 4.15, "Voronoi_volume_A3": 15.9, "from_the_nearest_Si_site_A": 0.07, "Bader_charge_e": -0.97}, "emptiest_Si_site_before_it_was_emptied": {"neighbours_A": {"Si": [2.52, 2.52, 2.67, 2.79, 2.79, 3.19, 3.19, 3.19, 3.19], "Ti": [2.55, 2.55, 2.74, 2.74, 2.78]}, "next_atom_beyond_those_A": 4.18, "Voronoi_volume_A3": 13.9}, "nearest_atom_to_that_site_now_A": 2.46, "As_to_that_A": 2.46, "over_the_lowest_form_eV": {"r²SCAN": 0.0}}, {"form": "B", "As": {"neighbours_A": {"Ti": [2.51, 2.55, 2.69, 2.72, 2.84], "Si": [2.53, 2.66, 2.79, 2.93, 3.13]}, "next_atom_beyond_those_A": 3.23, "Voronoi_volume_A3": 15.5, "from_the_nearest_Si_site_A": 0.14, "Bader_charge_e": -1.03}, "emptiest_Si_site_before_it_was_emptied": {"neighbours_A": {"Si": [2.52, 2.52, 2.67, 2.79, 2.79, 3.19, 3.19, 3.19, 3.19], "Ti": [2.55, 2.55, 2.74, 2.74, 2.78]}, "next_atom_beyond_those_A": 4.18, "Voronoi_volume_A3": 13.9}, "nearest_atom_to_that_site_now_A": 2.52, "As_to_that_A": 2.65, "over_the_lowest_form_eV": {"r²SCAN": 0.04}}, {"form": "C", "As": {"neighbours_A": {"Ti": [2.54, 2.54, 2.7, 2.73, 2.78], "Si": [2.59, 2.6, 2.76, 2.88, 2.89, 3.2, 3.22, 3.22, 3.23]}, "next_atom_beyond_those_A": 4.17, "Voronoi_volume_A3": 14.5, "from_the_nearest_Si_site_A": 0.02, "Bader_charge_e": -0.95}, "emptiest_Si_site_before_it_was_emptied": {"neighbours_A": {"Si": [2.52, 2.52, 2.67, 2.79, 2.79, 3.19, 3.19, 3.19, 3.19], "Ti": [2.55, 2.55, 2.74, 2.74, 2.78]}, "next_atom_beyond_those_A": 4.18, "Voronoi_volume_A3": 13.9}, "nearest_atom_to_that_site_now_A": 2.52, "As_to_that_A": 4.74, "over_the_lowest_form_eV": {"r²SCAN": 0.33}}, {"form": "D", "As": {"neighbours_A": {"Ti": [2.53, 2.53, 2.69, 2.7, 2.77], "Si": [2.61, 2.61, 2.73, 2.88, 2.88, 3.22, 3.22, 3.22, 3.22]}, "next_atom_beyond_those_A": 4.18, "Voronoi_volume_A3": 14.4, "from_the_nearest_Si_site_A": 0.01, "Bader_charge_e": -0.96}, "emptiest_Si_site_before_it_was_emptied": {"neighbours_A": {"Si": [2.52, 2.52, 2.67, 2.79, 2.79, 3.19, 3.19, 3.19, 3.19], "Ti": [2.55, 2.55, 2.74, 2.74, 2.78]}, "next_atom_beyond_those_A": 4.18, "Voronoi_volume_A3": 13.9}, "nearest_atom_to_that_site_now_A": 2.51, "As_to_that_A": 5.47, "over_the_lowest_form_eV": {"r²SCAN": 0.33}}], "main_hops": [{"hop": 1, "between_forms": ["B", "B"], "atoms_that_move_A": [["As", 2.52]], "As_at_the_top": {"neighbours_A": {"Si": [2.38, 2.51], "Ti": [2.53, 2.53, 2.56, 2.67]}, "next_atom_beyond_those_A": 3.24, "Voronoi_volume_A3": 17.1, "Bader_charge_e": -1.18}, "top_over_its_two_ends_eV": {"r²SCAN": [0.37, 0.37]}, "top_over_the_lowest_form_eV": {"r²SCAN": 0.41}}, {"hop": 2, "between_forms": ["one that isn't listed", "C"], "atoms_that_move_A": [["Si", 2.59]], "Si_at_the_top": {"neighbours_A": {"Si": [2.3, 2.41], "Ti": [2.5, 2.52, 2.56, 2.71]}, "next_atom_beyond_those_A": 3.18, "Voronoi_volume_A3": 16.7, "Bader_charge_e": -0.75}, "top_over_the_lowest_form_eV": {"r²SCAN": 0.62}}, {"hop": 3, "between_forms": ["D", "C"], "atoms_that_move_A": [["Si", 2.62]], "Si_at_the_top": {"neighbours_A": {"Si": [2.29, 2.4], "Ti": [2.5, 2.52, 2.55, 2.73]}, "next_atom_beyond_those_A": 3.14, "Voronoi_volume_A3": 16.7, "Bader_charge_e": -0.72}, "top_over_its_two_ends_eV": {"r²SCAN": [0.36, 0.37]}, "top_over_the_lowest_form_eV": {"r²SCAN": 0.7}}], "lowest_route_in_any_direction": {"hops_in_a_repeat": 18, "repeat_A": 4.78, "highest_hop": 3, "migration_barrier_eV": {"r²SCAN": 0.7, "PBEsol": 0.78, "RPBE": 0.7}}}], "at_the_interface": [{"defect": "As in place of Si, with one Si vacancy", "searched": {"PET-MAD": {"starts": 292, "forms": 324, "paths": 516}, "r²SCAN": {"forms": 84, "paths": 55, "further_tops_looked_at": 42}}, "forms": [{"form": "A", "As": {"height_A": -1.49, "neighbours_A": {"Si": [2.44], "Ti": [2.46, 2.46, 2.5, 2.5], "Ta": [2.57]}, "next_atom_beyond_those_A": 2.97, "Voronoi_volume_A3": 14.7, "from_the_nearest_Si_site_A": 0.03, "Bader_charge_e": -1.24, "moment_muB": 0.0}, "emptiest_Si_site_before_it_was_emptied": {"height_A": -1.49, "neighbours_A": {"Si": [2.37, 2.63, 2.67, 2.97, 2.98, 3.11], "Ti": [2.42, 2.7, 2.7, 2.7], "Ta": [2.55]}, "next_atom_beyond_those_A": 3.83, "Voronoi_volume_A3": 14.1}, "nearest_atom_to_that_site_now_A": 1.91, "As_to_that_A": 5.34, "host_atoms_well_off_their_sites": 4, "over_the_lowest_form_eV": {"r²SCAN": 0.0}}, {"form": "B", "As": {"height_A": -3.35, "neighbours_A": {"Ti": [2.52, 2.56, 2.67, 2.68, 2.82], "Si": [2.57, 2.69, 2.87, 2.92, 2.97, 3.15, 3.2, 3.26]}, "next_atom_beyond_those_A": 3.89, "Voronoi_volume_A3": 15.0, "from_the_nearest_Si_site_A": 0.08, "Bader_charge_e": -0.96, "moment_muB": -0.0}, "emptiest_Si_site_before_it_was_emptied": {"height_A": -1.49, "neighbours_A": {"Si": [2.37, 2.63, 2.67, 2.97, 2.98, 3.11], "Ti": [2.42, 2.7, 2.7, 2.7], "Ta": [2.55]}, "next_atom_beyond_those_A": 3.83, "Voronoi_volume_A3": 14.1}, "nearest_atom_to_that_site_now_A": 1.81, "As_to_that_A": 3.04, "host_atoms_well_off_their_sites": 2, "over_the_lowest_form_eV": {"r²SCAN": 0.56}}, {"form": "C", "As": {"height_A": -1.49, "neighbours_A": {"Si": [2.43, 2.9, 2.93, 3.1, 3.12], "Ti": [2.43, 2.57, 2.67, 2.68], "Ta": [2.57]}, "next_atom_beyond_those_A": 3.78, "Voronoi_volume_A3": 15.2, "from_the_nearest_Si_site_A": 0.11, "Bader_charge_e": -1.23, "moment_muB": -0.0}, "emptiest_Si_site_before_it_was_emptied": {"height_A": -3.41, "neighbours_A": {"Si": [2.5, 2.69, 2.78, 2.79, 2.79, 3.11, 3.16, 3.16, 3.18], "Ti": [2.51, 2.53, 2.7, 2.77, 2.8]}, "next_atom_beyond_those_A": 4.16, "Voronoi_volume_A3": 14.1}, "nearest_atom_to_that_site_now_A": 2.43, "As_to_that_A": 3.03, "over_the_lowest_form_eV": {"r²SCAN": 1.19}}], "main_hops": [{"hop": 1, "between_forms": ["one that isn't listed", "one that isn't listed"], "atoms_that_move_A": [["Si", 2.86]], "Si_at_the_top": {"height_A": -2.12, "neighbours_A": {"Si": [2.21, 2.29], "Ti": [2.51, 2.57, 2.73, 2.74], "As": [2.91]}, "next_atom_beyond_those_A": 3.34, "Voronoi_volume_A3": 16.7, "Bader_charge_e": -0.94, "moment_muB": 0.0}, "top_over_the_lowest_form_eV": {"r²SCAN": 2.43}}, {"hop": 2, "between_forms": ["one that isn't listed", "one that isn't listed"], "atoms_that_move_A": [["Si", 2.62]], "Si_at_the_top": {"height_A": -1.83, "neighbours_A": {"Si": [2.39, 2.41], "Ti": [2.5, 2.61, 2.68]}, "next_atom_beyond_those_A": 3.03, "Voronoi_volume_A3": 18.4, "Bader_charge_e": -0.65, "moment_muB": 0.01}, "top_over_the_lowest_form_eV": {"r²SCAN": 2.43}}, {"hop": 3, "between_forms": ["one that isn't listed", "one that isn't listed"], "atoms_that_move_A": [["Si", 3.11]], "Si_at_the_top": {"height_A": -2.27, "neighbours_A": {"Si": [2.26, 2.27], "Ti": [2.46, 2.48, 2.67, 2.86]}, "next_atom_beyond_those_A": 3.32, "Voronoi_volume_A3": 17.0, "Bader_charge_e": -1.09, "moment_muB": 0.0}, "top_over_the_lowest_form_eV": {"r²SCAN": 2.46}}, {"hop": 4, "between_forms": ["B", "C"], "atoms_that_move_A": [["As", 2.95], ["Si", 1.18], ["Si", 0.95], ["Si", 0.88]], "As_at_the_top": {"height_A": -2.32, "neighbours_A": {"Si": [2.26, 2.41], "Ti": [2.41, 2.55, 2.69, 2.73]}, "next_atom_beyond_those_A": 3.46, "Voronoi_volume_A3": 17.4, "Bader_charge_e": -1.42, "moment_muB": 0.0}, "top_over_its_two_ends_eV": {"r²SCAN": [1.93, 1.3]}, "top_over_the_lowest_form_eV": {"r²SCAN": 2.48}}], "lowest_route_along_[110]": {"hops_in_a_repeat": 47, "repeat_A": {"[110]": 11.87, "the normal to [110]": 4.13}, "highest_hop": 4, "migration_barrier_eV": {"r²SCAN": 2.48, "PBEsol": 2.48, "RPBE": 2.27}}, "lowest_route_along_the_normal_to_[110]": {"hops_in_a_repeat": 47, "repeat_A": {"[110]": 11.87, "the normal to [110]": 4.13}, "highest_hop": 4, "migration_barrier_eV": {"r²SCAN": 2.48, "PBEsol": 2.48, "RPBE": 2.27}}}], "result": {"in the perfect crystal": {"migration_barrier_eV": {"r²SCAN": 0.7, "PBEsol": 0.78, "RPBE": 0.7}}, "along [110]": {"migration_barrier_eV": {"r²SCAN": 2.48, "PBEsol": 2.48, "RPBE": 2.27}}, "along the normal to [110]": {"migration_barrier_eV": {"r²SCAN": 2.48, "PBEsol": 2.48, "RPBE": 2.27}}, "segregation_energy_eV_negative_if_bound": {"r²SCAN": -1.8, "PBEsol": -1.67, "RPBE": -1.56}, "easiest_top_over_the_lowest_state_in_the_perfect_crystal_eV": {"r²SCAN": 0.68, "PBEsol": 0.81, "RPBE": 0.71}, "easiest_direction_less_the_perfect_crystal_eV": {"r²SCAN": 1.79, "PBEsol": 1.7, "RPBE": 1.57}, "agreement": "The methods agree on the sign. In r²SCAN, PBEsol and RPBE the migration barrier is higher along the interface. They span 0.22 eV, or 12% of the largest.", "with_the_segregation_energy_counted": {"about": "That difference plus the segregation energy is the change in the activation energy of the flux that this defect carries, while it's dilute and in equilibrium with the perfect crystal. A strongly bound one soon fills its sites, and then gains less. Another defect may carry more.", "easiest_direction_less_the_perfect_crystal_eV": {"r²SCAN": -0.01, "PBEsol": 0.04, "RPBE": 0.02}, "agreement": "In r²SCAN, PBEsol and RPBE the difference is within 0.05 eV of zero."}, "log10_rates": {"about": "The common logarithm of (kT/h) exp(−E/kT), per second, with that migration barrier as E. The prefactor is assumed, and entropies and correlation are left out, so it may be off by a few powers of ten. It's for a defect that is already there.", "at_100_C": {"easiest direction": {"r²SCAN": -20.6, "PBEsol": -20.6, "RPBE": -17.8, "spread": 2.8}, "perfect crystal": {"r²SCAN": 3.4, "PBEsol": 2.4, "RPBE": 3.4, "spread": 1.0}}, "at_400_C": {"easiest direction": {"r²SCAN": -5.4, "PBEsol": -5.4, "RPBE": -3.8, "spread": 1.6}, "perfect crystal": {"r²SCAN": 7.9, "PBEsol": 7.3, "RPBE": 7.9, "spread": 0.6}}}}, "structures": {"of": "As in place of Si, with one Si vacancy, at the interface, relaxed in r²SCAN", "cell_A": [[11.873, 4.1324, 0.0], [2.3153, 12.3972, 0.0], [0.4343, 0.3208, 24.1686]], "interface_at_z_A": 12.08, "symbols": "Ti Ti Ti Ti Ti Ti Ti N N N N N N N N N N N N N N N N N N N Ta Ta Ta Ta Ta Ta Ta Ta Ta Ta Ta Ta Ta Ta Ta Ta Ta Ta Ta Si Si Si Si Si Si Si Si Si Si Si Si Si Si Ti Ti Ti Ti Ti Ti Ti Ti Ti Ti Ti Ti Ti Ti Ti Ti Ti Ti Ti Ti Ti Ti Ti Ti Ti Ti Ti Ti Ti Ti Ti Ti Ti Ti Ti Ta Ta Ta Ta Ta Ta Ta Ta Ta Ta Ta Ta Ta Ta Ta Ta Ta Ta Ta N N N N N N N N N N N N N N N N N N N Ta Ta Ta Ta Ta Ta Ta Ta Ta Ta Ta Ta Ta Ta Ta Ta Ta Ta Ta N N N N N N N N N N N N N N N N N N N Ta Ta Ta Ta Ta Ta Ta Ta Ta Ta Ta Ta Ta Ta Ta Ta Ta Ta Ta Si Si Si Si Si Si Si Si Si Si Si Si Si Si Si Si Si Si Si Si Si Si Si Si Si Si Si Si Si Si Si Si Si Si Si Si Si Si Si Si Si Si Si Si Si Si Si Si Si Si Si Si Si Si Si Si Si Si Si Si Si Si Si Si Si Si Si Si As", "lowest_form_A": [[2.33, 12.21, 0.25], [2.36, 3.86, 0.28], [7.1, 4.07, 0.21], [4.45, 7.8, 0.21], [9.18, 8.05, 0.25], [6.93, 12.13, 0.25], [11.47, 12.01, 0.26], [4.45, 2.2, 20.54], [9.67, 14.34, 20.48], [6.08, 4.59, 20.5], [4.84, 7.21, 20.48], [8.96, 4.38, 20.5], [7.69, 6.99, 20.48], [6.47, 9.6, 20.47], [14.16, 16.54, 20.51], [10.56, 6.76, 20.51], [9.32, 9.38, 20.54], [8.06, 11.98, 20.53], [1.58, 2.39, 20.55], [12.2, 9.17, 20.5], [10.94, 11.77, 20.55], [3.2, 4.79, 20.52], [1.98, 7.4, 20.51], [12.56, 14.17, 20.53], [3.54, 9.81, 20.48], [5.16, 12.2, 20.52], [2.96, 1.46, 22.1], [8.16, 13.65, 21.95], [4.6, 3.89, 22.01], [3.4, 6.44, 21.97], [7.45, 3.58, 21.88], [6.2, 6.26, 21.99], [4.95, 8.91, 21.86], [12.64, 15.89, 22.02], [8.99, 6.06, 21.97], [7.8, 8.62, 21.98], [6.56, 11.26, 21.94], [11.89, 5.79, 21.98], [10.73, 8.45, 21.97], [9.44, 11.04, 22.1], [1.68, 4.06, 21.97], [12.37, 10.84, 21.98], [11.09, 13.46, 21.98], [2.1, 9.03, 22.01], [3.63, 11.43, 21.97], [2.21, 9.55, 0.19], [5.03, 10.94, 24.16], [2.34, 1.17, 0.48], [4.65, 2.37, 0.06], [9.69, 13.97, 24.17], [11.64, 14.68, 0.18], [4.65, 5.15, 0.07], [6.91, 6.72, 0.06], [9.68, 5.18, 0.04], [11.97, 6.69, 0.05], [6.89, 9.52, 0.03], [9.19, 10.7, 0.47], [11.53, 9.24, 0.04], [1.86, 6.78, 0.02], [12.86, 14.19, 2.38], [1.02, 1.82, 2.4], [8.12, 14.2, 2.3], [3.36, 5.92, 2.22], [8.18, 5.92, 2.2], [5.72, 10.05, 2.28], [10.51, 10.02, 2.39], [3.35, 10.03, 4.49], [3.41, 1.8, 4.52], [10.49, 14.21, 4.46], [5.75, 5.93, 4.42], [10.55, 5.92, 4.45], [8.11, 10.04, 4.48], [12.88, 10.05, 4.47], [2.18, 7.96, 6.65], [4.55, 12.12, 6.62], [9.3, 12.11, 6.54], [4.58, 3.83, 6.63], [9.31, 3.85, 6.62], [6.94, 7.98, 6.5], [11.69, 7.98, 6.65], [4.53, 7.99, 8.78], [6.92, 12.07, 8.79], [11.69, 12.14, 8.78], [7.0, 3.92, 8.71], [14.03, 16.25, 8.74], [9.34, 7.94, 8.67], [2.24, 3.8, 8.8], [3.17, 5.32, 10.87], [5.87, 9.94, 10.82], [10.17, 9.84, 10.8], [9.14, 14.5, 10.77], [12.79, 14.2, 10.84], [7.84, 6.18, 10.77], [1.27, 2.01, 10.83], [2.95, 1.48, 13.27], [8.15, 13.65, 13.27], [4.57, 3.86, 13.28], [3.33, 6.51, 13.29], [7.44, 3.67, 13.25], [6.19, 6.24, 13.25], [4.95, 8.89, 13.29], [12.64, 15.79, 13.33], [9.11, 6.02, 13.22], [7.84, 8.65, 13.16], [6.54, 11.28, 13.26], [11.95, 5.81, 13.29], [10.74, 8.43, 13.27], [9.45, 11.07, 13.28], [1.76, 4.06, 13.31], [12.32, 10.79, 13.22], [11.03, 13.49, 13.33], [2.01, 9.07, 13.29], [3.66, 11.45, 13.14], [4.46, 2.2, 14.74], [9.64, 14.39, 14.74], [6.08, 4.6, 14.74], [4.83, 7.2, 14.74], [8.95, 4.37, 14.74], [7.72, 6.98, 14.68], [6.46, 9.59, 14.7], [14.16, 16.54, 14.72], [10.58, 6.77, 14.74], [9.33, 9.38, 14.7], [8.05, 11.98, 14.73], [1.58, 2.4, 14.75], [12.23, 9.14, 14.74], [10.94, 11.77, 14.74], [3.22, 4.82, 14.75], [1.93, 7.41, 14.75], [12.55, 14.15, 14.78], [3.55, 9.82, 14.71], [5.15, 12.2, 14.71], [2.97, 1.46, 16.18], [8.16, 13.65, 16.17], [4.58, 3.86, 16.18], [3.33, 6.48, 16.18], [7.46, 3.65, 16.17], [6.21, 6.26, 16.16], [4.94, 8.87, 16.16], [12.66, 15.83, 16.19], [9.08, 6.04, 16.16], [7.83, 8.65, 16.14], [6.56, 11.26, 16.16], [11.96, 5.82, 16.18], [10.7, 8.43, 16.17], [9.44, 11.04, 16.18], [1.71, 4.08, 16.18], [12.32, 10.82, 16.17], [11.04, 13.43, 16.19], [2.06, 9.08, 16.18], [3.67, 11.48, 16.15], [4.46, 2.19, 17.63], [9.66, 14.37, 17.62], [6.08, 4.59, 17.62], [4.83, 7.2, 17.61], [8.96, 4.37, 17.62], [7.7, 6.98, 17.61], [6.45, 9.59, 17.6], [14.16, 16.55, 17.62], [10.58, 6.76, 17.62], [9.32, 9.38, 17.62], [8.06, 11.98, 17.62], [1.59, 2.41, 17.64], [12.2, 9.16, 17.63], [10.94, 11.76, 17.63], [3.21, 4.8, 17.63], [1.94, 7.41, 17.63], [12.55, 14.16, 17.63], [3.56, 9.81, 17.61], [5.17, 12.2, 17.62], [2.96, 1.47, 19.1], [8.17, 13.64, 19.07], [4.58, 3.86, 19.08], [3.33, 6.47, 19.07], [7.46, 3.64, 19.06], [6.2, 6.26, 19.06], [4.94, 8.87, 19.05], [12.66, 15.82, 19.08], [9.08, 6.04, 19.07], [7.83, 8.65, 19.06], [6.56, 11.26, 19.06], [11.96, 5.82, 19.08], [10.7, 8.43, 19.08], [9.44, 11.04, 19.1], [1.7, 4.08, 19.08], [12.32, 10.82, 19.08], [11.05, 13.42, 19.08], [2.06, 9.08, 19.08], [3.67, 11.48, 19.07], [3.29, 8.66, 2.31], [3.41, 11.45, 2.4], [5.75, 12.78, 2.43], [3.48, 3.15, 2.39], [10.42, 12.79, 2.39], [8.24, 3.18, 2.29], [5.74, 4.53, 2.28], [5.79, 7.33, 2.28], [10.54, 4.5, 2.31], [10.56, 7.3, 2.27], [8.05, 8.7, 2.35], [8.09, 11.47, 2.42], [0.97, 4.55, 2.3], [12.86, 11.47, 2.33], [3.4, 7.3, 4.45], [5.67, 8.65, 4.42], [5.74, 11.41, 4.49], [8.07, 12.84, 4.48], [10.53, 11.44, 4.47], [12.84, 12.78, 4.5], [5.82, 3.21, 4.44], [8.12, 4.54, 4.41], [12.88, 15.58, 4.49], [1.01, 0.39, 4.5], [8.19, 7.29, 4.4], [10.49, 8.62, 4.49], [1.07, 3.22, 4.51], [3.35, 4.55, 4.46], [4.51, 6.57, 6.6], [4.59, 9.36, 6.61], [6.91, 10.77, 6.56], [6.96, 13.49, 6.64], [11.64, 10.73, 6.62], [11.68, 13.51, 6.61], [6.93, 2.49, 6.55], [6.98, 5.24, 6.54], [2.12, 10.73, 6.6], [11.75, 5.25, 6.62], [9.28, 6.56, 6.55], [9.35, 9.36, 6.58], [2.17, 2.46, 6.65], [2.24, 5.21, 6.62], [4.61, 5.24, 8.77], [6.8, 6.6, 8.56], [6.86, 9.38, 8.57], [9.28, 10.75, 8.64], [11.68, 9.4, 8.78], [2.09, 6.52, 8.8], [9.3, 13.48, 8.55], [11.56, 14.86, 8.77], [2.2, 9.43, 8.74], [9.35, 5.28, 8.78], [11.66, 6.56, 8.8], [2.32, 1.06, 8.76], [4.75, 2.4, 8.82], [5.77, 4.57, 11.02], [5.06, 7.27, 11.16], [8.16, 11.87, 11.12], [12.46, 8.81, 11.09], [13.41, 11.6, 10.99], [10.92, 12.21, 11.2], [8.92, 3.88, 11.06], [3.43, 9.36, 11.04], [4.53, 10.7, 8.74], [11.51, 4.21, 11.21], [10.46, 7.04, 11.05], [5.26, 12.4, 11.02], [3.88, 2.68, 11.06], [7.99, 8.63, 10.6]], "top_of_the_easiest_route_A": [[2.33, 12.21, 0.25], [2.36, 3.86, 0.28], [7.1, 4.07, 0.21], [4.45, 7.8, 0.21], [9.18, 8.05, 0.25], [6.93, 12.13, 0.25], [11.47, 12.01, 0.26], [4.45, 2.2, 20.54], [9.67, 14.34, 20.48], [6.08, 4.59, 20.5], [4.84, 7.21, 20.48], [8.96, 4.38, 20.5], [7.69, 6.99, 20.48], [6.47, 9.6, 20.47], [14.16, 16.54, 20.51], [10.56, 6.76, 20.51], [9.32, 9.38, 20.54], [8.06, 11.98, 20.53], [1.58, 2.39, 20.55], [12.2, 9.17, 20.5], [10.94, 11.77, 20.55], [3.2, 4.79, 20.52], [1.98, 7.4, 20.51], [12.56, 14.17, 20.53], [3.54, 9.81, 20.48], [5.16, 12.2, 20.52], [2.96, 1.46, 22.1], [8.16, 13.65, 21.95], [4.6, 3.89, 22.01], [3.4, 6.44, 21.97], [7.45, 3.58, 21.88], [6.2, 6.26, 21.99], [4.95, 8.91, 21.86], [12.64, 15.89, 22.02], [8.99, 6.06, 21.97], [7.8, 8.62, 21.98], [6.56, 11.26, 21.94], [11.89, 5.79, 21.98], [10.73, 8.45, 21.97], [9.44, 11.04, 22.1], [1.68, 4.06, 21.97], [12.37, 10.84, 21.98], [11.09, 13.46, 21.98], [2.1, 9.03, 22.01], [3.63, 11.43, 21.97], [2.21, 9.55, 0.19], [5.03, 10.94, 24.16], [2.34, 1.17, 0.48], [4.65, 2.37, 0.06], [9.69, 13.97, 24.17], [11.64, 14.68, 0.18], [4.65, 5.15, 0.07], [6.91, 6.72, 0.06], [9.68, 5.18, 0.04], [11.97, 6.69, 0.05], [6.89, 9.52, 0.03], [9.19, 10.7, 0.47], [11.53, 9.24, 0.04], [1.86, 6.78, 0.02], [12.88, 14.22, 2.37], [1.04, 1.85, 2.39], [8.14, 14.22, 2.31], [3.37, 5.95, 2.22], [8.19, 5.94, 2.21], [5.73, 10.07, 2.29], [10.52, 10.06, 2.39], [3.38, 10.07, 4.44], [3.43, 1.83, 4.53], [10.51, 14.25, 4.5], [5.78, 5.95, 4.44], [10.55, 5.96, 4.43], [8.13, 10.07, 4.49], [12.89, 10.09, 4.46], [2.22, 8.03, 6.62], [4.59, 12.22, 6.54], [9.34, 12.18, 6.61], [4.6, 3.89, 6.62], [9.36, 3.89, 6.62], [6.96, 8.0, 6.54], [11.7, 8.03, 6.63], [4.59, 8.0, 8.76], [7.0, 12.18, 8.77], [11.64, 12.13, 8.71], [7.03, 3.9, 8.85], [14.11, 16.33, 8.72], [9.34, 7.98, 8.67], [2.21, 3.91, 8.84], [3.2, 5.62, 10.86], [5.74, 10.04, 10.8], [10.28, 9.97, 10.81], [8.28, 14.41, 10.86], [12.94, 14.23, 10.87], [8.0, 6.01, 10.8], [1.18, 1.94, 10.81], [2.97, 1.49, 13.22], [8.14, 13.58, 13.35], [4.58, 3.85, 13.26], [3.33, 6.48, 13.38], [7.38, 3.66, 13.27], [6.19, 6.22, 13.26], [4.94, 8.86, 13.31], [12.6, 15.78, 13.27], [9.13, 6.04, 13.25], [7.81, 8.63, 13.15], [6.52, 11.25, 13.28], [11.95, 5.8, 13.29], [10.74, 8.44, 13.27], [9.46, 11.06, 13.27], [1.77, 4.04, 13.29], [12.35, 10.75, 13.24], [11.02, 13.48, 13.23], [2.02, 9.04, 13.29], [3.64, 11.46, 13.13], [4.46, 2.18, 14.75], [9.65, 14.37, 14.74], [6.07, 4.58, 14.75], [4.84, 7.19, 14.76], [8.94, 4.36, 14.73], [7.71, 6.97, 14.69], [6.45, 9.58, 14.71], [14.15, 16.52, 14.7], [10.58, 6.77, 14.75], [9.32, 9.37, 14.69], [8.04, 11.94, 14.76], [1.59, 2.39, 14.74], [12.23, 9.12, 14.74], [10.94, 11.76, 14.72], [3.22, 4.8, 14.77], [1.93, 7.4, 14.77], [12.54, 14.14, 14.74], [3.54, 9.81, 14.71], [5.14, 12.19, 14.69], [2.96, 1.46, 16.17], [8.16, 13.64, 16.19], [4.58, 3.85, 16.19], [3.32, 6.46, 16.2], [7.46, 3.64, 16.17], [6.21, 6.25, 16.17], [4.94, 8.86, 16.17], [12.65, 15.82, 16.16], [9.08, 6.03, 16.16], [7.83, 8.64, 16.14], [6.55, 11.25, 16.16], [11.96, 5.81, 16.17], [10.7, 8.42, 16.17], [9.44, 11.03, 16.17], [1.71, 4.06, 16.19], [12.31, 10.81, 16.18], [11.04, 13.42, 16.17], [2.05, 9.08, 16.18], [3.66, 11.47, 16.14], [4.46, 2.18, 17.63], [9.67, 14.36, 17.62], [6.08, 4.58, 17.62], [4.83, 7.19, 17.62], [8.96, 4.36, 17.61], [7.7, 6.98, 17.61], [6.44, 9.59, 17.6], [14.16, 16.54, 17.61], [10.58, 6.76, 17.62], [9.32, 9.37, 17.62], [8.05, 11.97, 17.63], [1.59, 2.4, 17.63], [12.2, 9.15, 17.63], [10.93, 11.76, 17.63], [3.2, 4.79, 17.64], [1.94, 7.41, 17.63], [12.55, 14.15, 17.62], [3.55, 9.81, 17.61], [5.16, 12.2, 17.62], [2.96, 1.46, 19.1], [8.17, 13.64, 19.08], [4.58, 3.85, 19.08], [3.33, 6.46, 19.08], [7.47, 3.64, 19.06], [6.2, 6.25, 19.06], [4.94, 8.87, 19.05], [12.66, 15.82, 19.07], [9.08, 6.04, 19.07], [7.82, 8.65, 19.06], [6.55, 11.26, 19.07], [11.95, 5.82, 19.08], [10.7, 8.43, 19.08], [9.44, 11.04, 19.1], [1.7, 4.07, 19.08], [12.32, 10.82, 19.08], [11.05, 13.42, 19.08], [2.06, 9.08, 19.07], [3.67, 11.48, 19.06], [3.3, 8.68, 2.3], [3.43, 11.48, 2.37], [5.78, 12.82, 2.43], [3.5, 3.18, 2.39], [10.44, 12.82, 2.41], [8.26, 3.2, 2.31], [5.76, 4.54, 2.29], [5.8, 7.35, 2.29], [10.55, 4.53, 2.31], [10.57, 7.32, 2.26], [8.06, 8.72, 2.36], [8.11, 11.5, 2.42], [0.98, 4.58, 2.29], [12.87, 11.5, 2.32], [3.42, 7.33, 4.45], [5.72, 8.67, 4.43], [5.78, 11.44, 4.47], [8.1, 12.86, 4.5], [10.54, 11.47, 4.5], [12.86, 12.82, 4.48], [5.85, 3.23, 4.48], [8.14, 4.57, 4.43], [12.9, 15.61, 4.48], [1.01, 0.44, 4.47], [8.21, 7.32, 4.42], [10.49, 8.65, 4.48], [1.08, 3.25, 4.5], [3.36, 4.58, 4.46], [4.54, 6.6, 6.6], [4.56, 9.35, 6.55], [6.96, 10.81, 6.58], [7.01, 13.58, 6.63], [11.68, 10.76, 6.6], [11.79, 13.55, 6.62], [6.95, 2.53, 6.64], [7.01, 5.26, 6.6], [2.16, 10.81, 6.55], [11.77, 5.31, 6.59], [9.3, 6.58, 6.57], [9.38, 9.4, 6.58], [2.19, 2.54, 6.65], [2.25, 5.29, 6.63], [4.64, 5.3, 8.78], [6.88, 6.64, 8.67], [7.0, 9.39, 8.63], [9.25, 10.75, 8.67], [11.68, 9.45, 8.76], [2.13, 6.7, 8.78], [9.41, 13.56, 8.77], [11.72, 14.85, 8.76], [4.91, 10.78, 8.44], [9.43, 5.25, 8.8], [11.68, 6.66, 8.78], [2.32, 1.12, 8.74], [4.61, 2.49, 8.78], [5.73, 4.66, 11.01], [5.85, 7.5, 11.05], [8.04, 8.65, 10.6], [8.04, 11.62, 11.09], [12.5, 8.88, 11.09], [12.86, 11.6, 10.89], [10.42, 12.62, 10.91], [8.57, 3.28, 11.03], [3.45, 8.2, 11.25], [10.93, 4.58, 11.08], [10.37, 7.17, 11.02], [5.63, 12.64, 10.96], [3.54, 3.01, 10.99], [3.21, 10.09, 9.76]]}, "notes_on_the_results": {"doubts": ["For As in place of Si, with one Si vacancy, at the interface: in r²SCAN, the cell without the defect is magnetic, which may be an artefact."]}, "run_times": ["search for forms and paths on the learned potential PET-MAD, 4 runs (258 atoms): 77 to 9,200 s each on 16 vCPUs (AMD EPYC 9755, Intel Xeon, Intel Xeon Platinum 8488C).", "r²SCAN relaxations of forms, paths and saddles in the DFT code, 58 runs (258 atoms): 36 to 479 s each on one H100.", "force constants on the learned potential PET-MAD, from which DFT's optimiser starts, 45 runs (258 atoms): 73 to 752 s each on 8 vCPUs (AMD EPYC, AMD EPYC 9755, Intel Xeon).", "search for forms and paths on the learned potential PET-MAD, 28 runs (95 to 258 atoms): 2 to 5,338 s each on 8 vCPUs (AMD EPYC, AMD EPYC 9755, Intel Xeon).", "r²SCAN single point, with a search for lower electronic states, in the DFT code, 7 runs (258 atoms): 161 to 249 s each on one H100.", "PBEsol stresses of the perfect crystal, for its lattice, in the DFT code (6 atoms): 76 s on 16 vCPUs (AMD EPYC).", "PBEsol single point, with a search for lower electronic states, in the DFT code, 3 runs (258 atoms): 56 to 65 s each on one H100.", "RPBE stresses of the perfect crystal, for its lattice, in the DFT code (6 atoms): 59 s on 16 vCPUs (AMD EPYC).", "RPBE single point, with a search for lower electronic states, in the DFT code, 3 runs (258 atoms): 71 to 90 s each on one H100.", "r²SCAN single point, with a search for lower electronic states, in the DFT code (259 atoms): 185 s on one H200.", "PBEsol single point, with a search for lower electronic states, in the DFT code (259 atoms): 52 s on one H200.", "RPBE single point, with a search for lower electronic states, in the DFT code (259 atoms): 74 s on one H200.", "r²SCAN relaxations of forms, paths and saddles in the DFT code, 10 runs (95 atoms): 162 to 955 s each on 8 vCPUs (AMD EPYC 9755).", "r²SCAN single point, with a search for lower electronic states, in the DFT code, 8 runs (95 to 96 atoms): 461 to 673 s each on 8 vCPUs (AMD EPYC, AMD EPYC 9755).", "PBEsol single point, with a search for lower electronic states, in the DFT code, 4 runs (95 to 96 atoms): 241 to 397 s each on 8 vCPUs (AMD EPYC, AMD EPYC 9755).", "RPBE single point, with a search for lower electronic states, in the DFT code, 4 runs (95 to 96 atoms): 206 to 304 s each on 8 vCPUs (AMD EPYC, AMD EPYC 9755)."]}